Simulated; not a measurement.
{"formula": "ScRuZn4", "space_group": "F-43m", "property": "optical response and colour of a metal", "method": {"name": "r²SCAN", "program": "dft", "known_error": "In our tests on 21 metals, its reflectance near 633 nm missed the measured one by 4 percentage points in the median, but by 19 to 28 in copper, TiN and AuAl₂, and in an earlier test by 38 in VN."}, "notes": ["The spectrum is that of independent particles, without local fields or spin–orbit coupling. The free electrons' damping isn't calculated, but taken as 0.1 eV. The transitions between bands are smeared by 0.1 eV, and their lifetimes, which would smooth peaks and dips, are left out.", "A reflectance is a flat surface's at normal incidence, and the colour is that of its mirror reflection in daylight. They and ε are means over polarisations. The film is free-standing and has that mean ε, and the sunlight is AM1.5G. The sphere is far smaller than the wavelength, and a value for a range is a mean over photon energy. The dip is the lowest clear local minimum from 390 to 750 nm, and its place is only rough.", "The lowest plasmon is taken as the first energy at which ε₁ rises through zero with an ε₂ under 2, or under 5 if that zero is sharp. The strongest peak of energy loss can lie far higher. Over 8 eV ε₁ often grazes zero, so the plasmon can be many eV wide, and another zero could have counted. Its energy hasn't been tested against measurement."], "values": {"unscreened_plasma_energy_of_free_electrons_eV": 2.6, "lowest_plasmon_eV": 14.92, "interband_onset_eV": null, "reflectance_percent": {"450 nm": 57, "550 nm": 59, "633 nm": 53, "650 nm": 51}, "permittivity_at_633_nm": {"ε1": 34, "ε2": 16}, "dip_in_reflectance": {"wavelength_nm": 400, "reflectance_percent": 55}, "interband_ε2": {"0.5 eV": 15, "0.75 eV": 17, "1 eV": 13, "1.25 eV": 7.3, "1.5 eV": 9.3, "2 eV": 19, "3 eV": 24, "5 eV": 6.8}, "colour_CIELAB": {"L*": 81, "a*": -4, "b*": 0, "C*": 5}, "sunlight_absorbed_by_an_opaque_piece_percent": 50, "daylight_through_a_10_nm_film_percent": 11, "absorption_of_a_small_sphere_in_water_um2_per_um3": {"400 to 700 nm": 6.8, "700 to 1350 nm": 2.6}, "mean_interband_ε2_from_800_to_2500_nm": 12}, "structure": {"cell": {"a": 7.004}, "sites": [["Sc", "4a", 0, 0, 0], ["Ru", "4c", 0.25, 0.25, 0.25], ["Zn", "16e", 0.624, 0.624, 0.624]], "relaxed_in": "r²SCAN", "starting_structure": "a calculated one from the Alexandria database"}, "ground_state": {"method": "r²SCAN", "program": "dft", "energy_above_hull_meV_per_atom": 0, "magnetic_order": "none"}, "notes_on_the_results": {"notes": ["The mean ε₁ first rises through zero at 0.47 eV, but with an ε₂ of 21 that is too damped to count as a plasmon. The lowest zero that is sharp, or has little loss, is the plasmon at 14.92 eV.", "Up to 8 eV, the mean ε₂ of the transitions between bands has a local peak of 39 at 2.4 eV. It is already over 1 at 0.3 eV, the lowest energy that is looked at, so no onset is given. A clear window, in which it stays under 1 just above the plasmon, is looked for only where the plasmon lies under 5 eV.", "Between 0.5 and 5 eV, a small sphere of it in water absorbs with its most prominent peak at 4.32 eV, where its cross-section for each volume is 57 μm² per μm³ and ε is −4.1 + 8.1i. By 5 eV that cross-section has risen further, to 77. The sphere's plasmon needs ε₁ near −3.5 and a small ε₂."]}, "run_times": {"this_property": ["r²SCAN single point with independent-particle optics (6 atoms, 9×9×9 k-mesh, 38 empty bands, k·p interpolation between the k-points): 3.0 min on 4 vCPUs (AMD EPYC)."]}}